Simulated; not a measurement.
{"formula": "ScZn5", "space_group": "P6/mmm", "property": "electric field gradients and quadrupole couplings", "method": {"name": "r²SCAN", "program": "dft", "known_error": "In our tests on 74 crystals, 83 quadrupole couplings of various elements lay typically 10% from the measured ones, and within 25% four times in five, though small ones can be far off."}, "notes": ["The gradients are for atoms at rest. Vzz is the tensor's principal value of largest size. A coupling is the size of eQVzz/h, for the isotope's tabulated quadrupole moment Q (Stone, IAEA, INDC(NDS)-0833, 2021). A site's number counts its element's sites in the structure's order."], "caution": "Some of these results are doubtful; see the notes after them.", "structure": {"cell": {"a": 5.127, "c": 4.113}, "sites": [["Sc", "1a", 0, 0, 0], ["Zn", "2c", "1/3", "2/3", 0], ["Zn", "3g", 0.5, 0, 0.5]], "relaxed_in": "r²SCAN", "starting_structure": "a calculated one from the Open Quantum Materials Database"}, "values": {"sites": {"Sc": {"Vzz_1e21_V_per_m2": 1.54, "asymmetry": 0.0, "Vzz_axis": "along c", "isotope": "45Sc", "quadrupole_coupling_size_MHz": 8.17, "highest_NQR_line_MHz": 1.75}, "Zn1": {"Vzz_1e21_V_per_m2": -2.72, "asymmetry": 0.0, "isotope": "67Zn", "quadrupole_coupling_size_MHz": 8.01, "highest_NQR_line_MHz": 2.4}, "Zn2": {"Vzz_1e21_V_per_m2": 0.19, "asymmetry": 0.74, "isotope": "67Zn", "quadrupole_coupling_size_MHz": 0.559, "highest_NQR_line_MHz": 0.154}}}, "ground_state": {"method": "r²SCAN", "program": "dft", "energy_above_hull_meV_per_atom": 24, "magnetic_order": "none"}, "notes_on_the_results": {"notes": ["At Zn1 and Zn2, a coarser mesh of k-points may change the gradient by up to a quarter, or by 0.04 × 10²¹ V/m² where it is small.", "The remaining notes are on the crystal's structure and ground state.", "Another structure of this formula, one built by analogy with a form of LuZn₅, in space group P6_3/mmc, lies 6 meV per atom below the crystal."]}, "run_times": {"this_property": ["r²SCAN single point with electric field gradients, 2 runs (6 atoms): 13 s (2,352 k-points) and 82 s (5,120 k-points) on 4 vCPUs."]}}